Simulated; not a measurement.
{"material": "amorphous Al₆₂B₂₀Si₁₁Ca₇ oxide", "nominal_atomic_percent": {"Al": 24.6, "B": 7.94, "Ca": 2.78, "O": 60.32, "Si": 4.37}, "how_its_cells_were_made": "The learned potential PET-MAD-S 1.6 cooled 6 melts of about 98 atoms (starting temperature 3500 to 4000 K) at 97 to 110 K/ps, with its pressure corrected to DFT's, to 45% of their starting temperature, and then to 300 K in a few ps. VASP, in r²SCAN+rVV10 without spin, then relaxed each glass's atoms and volume at 0 K. Springs kept the hot anions from pairing. So fast a quench leaves more disorder than a real glass has, and the composition may really crystallise or unmix.", "cell": "Number 5 of 6. One cell's values scatter about the glass's.", "atoms_in_the_cell": {"Al": 24, "B": 8, "Ca": 3, "O": 59, "Si": 4}, "structure": {"method": "A learned potential's quench, last relaxed in r²SCAN+rVV10 by our DFT code.", "cubic_cell_side_angstrom": 10.39, "positions_angstrom": {"Al": [[7.9, 8.69, 9.27], [2.57, 3.71, 1.23], [5.01, 2.19, 5.53], [4.96, 8.5, 0.23], [9.16, 6.1, 7.26], [8.22, 1.83, 5.44], [10.31, 4.39, 9.52], [2.71, 1.78, 3.35], [9.3, 5.72, 4.29], [10.25, 10.29, 0.64], [3.0, 0.58, 0.3], [7.54, 3.93, 8.92], [9.79, 2.67, 0.92], [6.08, 7.76, 5.2], [2.09, 4.48, 4.21], [3.4, 9.99, 4.9], [6.64, 4.76, 5.7], [1.58, 9.21, 2.37], [4.64, 5.02, 3.72], [6.71, 10.32, 6.97], [1.65, 8.79, 7.24], [5.98, 0.88, 1.23], [10.17, 7.54, 9.7], [2.33, 6.68, 9.65]], "B": [[9.0, 1.49, 2.9], [8.05, 3.78, 3.4], [0.28, 3.15, 4.86], [0.32, 1.83, 8.74], [9.79, 7.71, 2.27], [9.97, 0.1, 6.94], [7.44, 1.02, 9.38], [2.63, 6.42, 2.23]], "Ca": [[4.31, 4.14, 8.19], [7.14, 6.38, 1.33], [8.9, 9.07, 4.76]], "O": [[10.23, 1.4, 10.0], [8.82, 7.39, 8.45], [8.83, 3.75, 10.38], [2.21, 10.24, 3.62], [2.9, 0.9, 9.0], [9.4, 7.08, 1.15], [1.44, 2.57, 4.41], [6.54, 1.36, 5.87], [6.61, 8.08, 10.19], [9.9, 1.13, 1.94], [5.17, 3.8, 4.93], [2.68, 5.69, 8.19], [4.76, 8.88, 4.49], [2.59, 4.85, 5.82], [9.79, 7.21, 3.57], [3.04, 5.96, 3.51], [7.27, 2.18, 8.74], [5.79, 2.55, 1.5], [7.48, 10.24, 8.58], [2.75, 1.8, 1.56], [5.64, 6.11, 4.93], [9.76, 2.68, 5.66], [6.1, 0.07, 2.75], [0.4, 6.16, 6.64], [0.71, 3.09, 8.57], [6.35, 4.63, 10.13], [8.66, 2.82, 2.59], [0.12, 9.31, 6.47], [3.74, 7.63, 9.89], [3.95, 3.72, 0.09], [0.33, 0.85, 7.77], [8.72, 0.42, 6.47], [8.17, 5.08, 3.06], [8.59, 0.84, 3.96], [5.4, 5.02, 2.12], [0.84, 3.65, 0.89], [9.0, 4.72, 8.24], [6.47, 4.38, 7.39], [2.76, 10.16, 6.59], [5.08, 8.04, 1.95], [4.0, 1.23, 4.48], [0.61, 5.99, 9.77], [2.62, 5.62, 1.13], [8.25, 5.9, 5.72], [10.18, 9.07, 2.27], [2.1, 7.64, 2.17], [4.66, 10.31, 0.45], [4.05, 2.17, 7.02], [1.3, 8.14, 8.85], [7.48, 0.78, 0.34], [2.5, 7.57, 6.32], [7.6, 3.44, 4.64], [3.16, 3.62, 3.05], [1.62, 9.97, 0.79], [0.25, 4.52, 4.31], [5.07, 10.24, 7.62], [7.01, 8.14, 3.68], [9.43, 9.15, 10.05], [6.99, 8.7, 6.31]], "Si": [[5.73, 8.96, 3.07], [5.38, 3.95, 0.86], [3.72, 0.7, 7.65], [2.03, 6.06, 6.74]]}}, "density": {"method": "The volume that VASP's r²SCAN+rVV10 gave after the learned potential's quench.", "known_error": "It was 4% from the measured density (root mean square) in 45 oxide glasses and dense films.", "g_per_cm3": 2.83}, "thermal_conductivity": {"method": "Calculated by the harmonic theory of Allen and Feldman, in r²SCAN+rVV10 without spin, by our plane-wave PAW DFT code. That relaxed the cell's atoms again at its volume, to 0.003 eV/Å, and found its force constants by perturbation theory, at 500 eV and Γ. They were interpolated to 4×4×4 wavevectors, with the long-ranged forces of the Born charges. A mode's diffusivity sums its couplings to the others by the heat flux, and we gave that sum's delta function a Gaussian's standard deviation of 1.6 meV, which is four spacings of the lower half of the modes. The modes have Bose–Einstein statistics, and the structure is frozen at every temperature. Anharmonicity, the long free paths of sound waves, any electrons' heat and a film's interfaces are left out.", "known_error": "It usually reads low, and it failed its check on films. For about 55 bulk oxide glasses at room temperature, it gave a median 0.8 of the measured value, and 0.65 to 1.1 for eight in ten. About a quarter of those were measured as diffusivities, which we multiplied by our own heat capacities. For 19 oxide and nitride films the median was 0.8 too, but that range was 0.5 to 1.6, and it predicted the changes between one laboratory's films no better than assuming none. In–Zn and In–Ga–Zn oxides read 0.45 to 0.75, and no oxide of Hf or Zr could be checked. Other temperatures are nearly unchecked, and the cold values can be much lower still, as Si₃N₄'s was at 100 K.", "at_300_k_w_per_m_k": 1.1, "along_x_y_and_z_at_300_k_w_per_m_k": [1.1, 1.18, 1.04], "by_temperature_w_per_m_k": {"100 K": 0.484, "150 K": 0.718, "200 K": 0.889, "250 K": 1.01, "300 K": 1.1, "400 K": 1.22, "500 K": 1.29, "600 K": 1.33}}, "dielectric_response": {"method": "Perturbation theory in r²SCAN+rVV10 by our DFT code, on a shifted 2×2×2 mesh, with the ions' part from the harmonic modes at Γ. One soft mode can dominate that part in a cell.", "known_error": "These weren't themselves checked against measurements. In 356 oxide cells both constants were a median 2% above those of a method in VASP, whose static constant erred by about 25% against measured oxides. That one was 1.6 to 1.8 times too high for five of nine films with much La or Zr, and only 0.4 to 0.6 of the four highest measured constants, those of Nb₂O₅, SrTa₂O₆, LaLuO₃ and a bismuth borate.", "electronic_dielectric_constant": 2.65, "static_dielectric_constant": 7.43, "mean_born_charges_e": {"Al": 2.76, "B": 2.13, "Ca": 2.42, "O": -1.74, "Si": 3.0}}, "run_times": ["r²SCAN+rVV10 relaxation, perturbation theory with a field and Allen–Feldman sums in our DFT code (98 atoms): 232 s on 16 vCPUs (AMD EPYC)."]}